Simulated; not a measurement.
{"formula": "Gd(NO3)(OH)2", "space_group": "P2_1", "property": "relaxed structure and ground state", "method": {"name": "BLYP", "program": "dft", "in_general": "The crystal is relaxed with density functional theory in a plane-wave PAW code, using BLYP, a GGA functional, with spin. DFT starts from a learned potential's guess (PET-MAD or PET-OMat) where that lies near the starting structure, and from the starting structure too where the guess goes far. A few collinear magnetic orders are tried wherever a moment survives, and the relaxation keeps the starting symmetry unless such an order lowers it. All this is at 0 K, for perfectly ordered crystals, without zero-point energy, spin–orbit coupling, a Hubbard U or long-range dispersion forces."}, "values": {"volume_Å3_per_atom": 11.14, "density_g_per_cm3": 4.2, "formation_energy_eV_per_atom": -1.448, "band_gap_eV": 3.06, "least_direct_gap_eV": 3.06, "magnetic_order": "antiferromagnetic", "net_spin_moment_μB_per_formula_unit": 0.0, "largest_atomic_spin_moment_μB": 6.84}, "structure": {"cell": {"a": 6.581, "b": 3.804, "c": 8.043, "beta": 95.47}, "sites": [["Gd", "2a", 0.2398, 0, 0.4153], ["N", "2a", 0.2757, 0.3408, 0.0825], ["H", "2a", 0.0769, 1.0106, 0.7468], ["H", "2a", 0.3425, 0.485, 0.6894], ["O", "2a", 0.0122, 0.0124, 0.6328], ["O", "2a", 0.1525, 0.0892, 0.1048], ["O", "2a", 0.3037, 0.4521, 0.9435], ["O", "2a", 0.3721, 0.4712, 0.2175], ["O", "2a", 0.3788, 0.4911, 0.5749]], "relaxed_in": "BLYP", "starting_structure": "a measured one from the Crystallography Open Database", "before_relaxation": {"space_group": "P2_1", "cell": {"a": 6.355, "b": 3.723, "c": 7.749, "beta": 96.92}, "sites": [["Gd", "2a", 0.2369, 0, 0.4086], ["N", "2a", 0.2769, 0.3697, 0.0728], ["H", "2a", 0.0838, 0.9987, 0.7533], ["H", "2a", 0.3261, 0.4976, 0.6797], ["O", "2a", 0.02, 0.0097, 0.6403], ["O", "2a", 0.1529, 0.1111, 0.0842], ["O", "2a", 0.3104, 0.5017, 0.9319], ["O", "2a", 0.371, 0.4787, 0.2138], ["O", "2a", 0.3785, 0.5037, 0.5749]]}}, "measured": ["Measured at an unlisted temperature: a = 6.355 Å, b = 3.723 Å, c = 7.749 Å and β = 96.92° (Song et al., Chemistry of Materials, 2017; COD 4002700). The relaxed volume is 10.1% larger. In the measured cell, the relaxed fractional coordinates put every atom within 0.18 Å of its measured place."], "notes_on_the_results": {"notes": ["Relaxed Gd(NO₃)(OH)₂: space group P2_1, 18 atoms in the primitive cell, 11.14 Å³ per atom, 4.20 g/cm³", "Neighbours: Gd has 9 O at 2.40 to 2.76 Å. N has 3 O (1 at 1.23, 1 at 1.28 and 1 at 1.30 Å). H1 has 1 O at 0.97 Å, and faces 1 O at 2.66 Å (O–H···O 136°). H2 has 1 O at 0.97 Å, and faces 1 O at 2.09 Å (O–H···O 173°). O1 and O5 have 1 H at 0.97 Å and 3 Gd at 2.40 to 2.56 Å. O2 has 1 N at 1.28 Å and 1 Gd at 2.53 Å. O3 has 1 N at 1.23 Å. O4 has 1 N at 1.30 Å and 2 Gd at 2.60 and 2.76 Å. The shortest Gd–N distance is 3.00 Å and Gd–Gd 3.80 Å.", "The strongest bonds, judged by their lengths, form layers, and the shortest contact between those is H–O at 2.09 Å. Between atoms other than H it is O–O at 3.04 Å.", "DFT ends in this structure both from the starting structure and from a learned potential's guess.", "Formation energy: −1.448 eV per atom, from hcp Gd (space group P6_3/mmc, antiferromagnetic in BLYP, unlike the real metal), N₂ molecules, H₂ molecules and O₂ molecules.", "Magnetism: antiferromagnetic, with no net moment. Spins are opposed in all of the Gd–Gd pairs at 3.80 Å and in half at 4.04 Å. The spins form alternating (012) layers, 2.8 Å apart. The moments within atomic spheres, whose radii are about 0.4 of each atom's shortest bond and so grow with it, are Gd ±6.84 μB.", "This is the lowest state found from ten collinear starts. On the structure relaxed from parallel spins, rougher runs with fewer k-points give the states these energies in meV per Gd, by the share of Gd–Gd pairs that are opposed: this order (all at 3.80 Å, half at 4.04 Å, none at 6.58 Å and half at 7.36 Å), −1.1; all at 3.80 Å, half at 4.04 Å, all at 6.58 Å and half at 7.36 Å, −1.1; none at 3.80 Å, all at 4.04 Å, none at 6.58 Å and none at 7.36 Å, −0.7; none at 3.80 Å, all at 4.04 Å, none at 6.58 Å and all at 7.36 Å, −0.7; parallel, 0. With the full k-points, and relaxed only where that promised a gain, this state lies 1.1 meV per Gd below parallel spins. Relaxing this order promised next to no gain, so its structure is the one to which the parallel start relaxed. The list leaves out further states, from −0.5 up.", "Band gap (BLYP): 3.06 eV, direct. That is in the zone of the magnetic cell, which is twice as large as the crystal's primitive cell and folds its bands."]}, "run_times": {"this_calculation": ["BLYP single point, 15 runs (spin-polarised): from 8 s (18 atoms, 36 k-points, light settings) to 15 s (18 atoms, 54 k-points) on 4 vCPUs (AMD EPYC), summing to 2.8 min.", "BLYP single point (36 atoms, 18 k-points, spin-polarised, light settings): 8 s on 16 vCPUs (AMD EPYC).", "BLYP relaxation, 4 runs (spin-polarised): from 11 s (18 atoms, 36 k-points, 8 steps) to 43 s (36 atoms, 96 k-points, 2 steps) on 16 vCPUs, summing to 81 s.", "BLYP single point with band energies, 2 runs (36 atoms, 96 k-points, spin-polarised): 61 s (bands at 61 k-points) and 98 s (bands at 131 k-points) on 16 vCPUs (Intel Xeon).", "Together these used 77 vCPU-minutes."]}}